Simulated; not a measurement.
{"formula": "BPSe4", "space_group": "I-4", "property": "band gap", "method": {"name": "HSE06, without phonons or spin–orbit coupling, but for the values that name the coupling", "program": "dft", "known_error": "In our tests on 150 semiconductors to which it gave 1 to 4 eV, HSE06 missed the measured gap by 0.3 eV on average, and was up to about 1 eV too narrow in ionic ones."}, "notes": ["HSE06's band edges were sought on its k-mesh, at points where the ground state's bands lie at or near their edges, and where its own levels pointed to a narrower gap. So a place that symmetry doesn't fix is usually taken from those bands, and is only rough.", "Coordinates of k are in the reciprocal axes of the conventional cell."], "structure": {"cell": {"a": 5.707, "c": 8.546}, "sites": [["B", "2a", 0, 0, 0], ["P", "2c", 0, 0.5, 0.25], ["Se", "8g", 0.2113, 0.234, 0.1181]], "relaxed_in": "r²SCAN", "starting_structure": "a calculated one from the Open Quantum Materials Database"}, "values": {"band_gap_eV": 2.0, "gap_type": "indirect", "valence_top_at": "Γ", "conduction_bottom_at": "zone-boundary point k = (0, 0, 1)", "least_direct_gap_eV": 2.53, "least_direct_gap_at": "near k = (0.09, 0, 1)", "band_gap_with_spin_orbit_eV": 1.96}, "ground_state": {"method": "r²SCAN", "program": "dft", "energy_above_hull_meV_per_atom": 22, "band_gap_eV": 1.5, "magnetic_order": "none"}, "notes_on_the_results": {"notes": ["The gap with spin–orbit coupling is HSE06's, less the 0.04 eV that the coupling takes from the gap in r²SCAN on this structure."]}, "run_times": {"this_property": ["HSE06 single point with band energies (6 atoms, 4×4×4 k-mesh, bands at 3 k-points): 12 s on 16 vCPUs (AMD EPYC).", "r²SCAN+SOC single point with band energies (6 atoms, 4×4×4 k-mesh, with a search for the band edges over many further k-points): 12 s on 16 vCPUs (AMD EPYC).", "Together these used 6.4 vCPU-minutes.", "Of these, the runs added for a study of the band edges with spin–orbit coupling (methods run: r²SCAN+SOC) used 3.2 vCPU-minutes.", "A calculation may also rest on runs that weren't added for it."]}}